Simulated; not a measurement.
{"formula": "Mg3(PO4)2", "space_group": "P2_1/c", "property": "vacancy", "of": {"defect": "O vacancy", "site": ["O", "4e", 0.442, 0.6911, 0.8231], "charge": 0}, "method": {"name": "r²SCAN supercell, relaxed in a fixed cell", "program": "dft", "known_error": "In 25 pure metals the vacancy's energy was 0.3 eV from the measured one on average and up to 1.1 eV off, and O's in twelve oxides 0.8 eV and up to 1.9; no alloy or metallic compound was checked, and of magnetic compounds only two oxides, whose O vacancies were 0.3 and 0.9 eV too high."}, "notes": ["It is in a supercell of 104 atoms that repeats every 11.2 Å.", "In the compound the chemical potential of O is at most its element's, and wherever it is lower, the vacancy costs less by as much.", "Only the neutral defect was calculated, though in a crystal with a gap a charged one may cost less.", "An element's sites are numbered in the order in which the structure lists them.", "The remaining notes are on the crystal's structure and ground state.", "The gap in r²SCAN is typically 20 to 30% too narrow, by our tests."], "structure": {"cell": {"a": 5.899, "b": 4.735, "c": 10.198, "beta": 90.6}, "sites": [["Mg", "2a", 0, 0, 0], ["Mg", "4e", 0.2614, 0.0121, 0.7228], ["P", "4e", 0.2444, 0.5756, 0.903], ["O", "4e", 0.033, 0.7306, 0.8384], ["O", "4e", 0.2249, 0.2454, 0.3957], ["O", "4e", 0.2437, 0.6876, 0.0445], ["O", "4e", 0.442, 0.6911, 0.8231]], "relaxed_in": "r²SCAN", "starting_structure": "a calculated one from the Materials Project"}, "values": {"formation_energy_with_its_atom_put_in_its_element_eV": 5.15, "the_same_with_no_atom_moved_eV": 5.6, "element_as": "O₂ molecules", "change_of_net_moment_muB": 0.0}, "ground_state": {"method": "r²SCAN", "program": "dft", "energy_above_hull_meV_per_atom": 0, "magnetic_order": "none"}, "notes_on_the_results": {"notes": ["Of the sites that DFT relaxed, the cheapest is O4.", "Relaxing moves the nearest atom, P, by 0.20 Å inwards.", "The crystal's gap in r²SCAN is 6.17 eV, and the vacancy leaves 2.0 electrons in it, about 1.5 eV above the valence band.", "A learned potential (PET-OMat) gave DFT its first guesses, and found no other low minimum by pushing the atoms around this vacancy. Also relaxed: O2, 0.02 eV higher (its largest move is P's 0.16 Å and its highest filled level lies about 1.4 eV above the valence band); O3, 0.04 eV higher (its largest move is P's 0.19 Å and its highest filled level lies about 1.6 eV above the valence band); O1, 0.48 eV higher (its largest move is P's 0.22 Å and its highest filled level lies about 1.7 eV above the valence band)."]}, "run_times": {"this_property": ["The learned potential PET-OMat, relaxations of a supercell with a vacancy (103 atoms, 4 defect positions): 77 s on 16 vCPUs (Intel Xeon).", "r²SCAN relaxation in a fixed cell, 5 runs (5 k-points): from 20 s (104 atoms, 5 steps) to 46 s (103 atoms, 5 steps) on 16 vCPUs (Intel Xeon), summing to 2.8 min.", "r²SCAN single point, 16 runs: from 16 s (103 atoms, 5 k-points) to 61 s (103 atoms, 16 k-points) on 16 vCPUs (Intel Xeon), summing to 10 min.", "r²SCAN single point (26 atoms, 20 k-points): 14 s on 4 vCPUs (Intel Xeon).", "Together these used 3.9 vCPU-hours.", "Its runs, timed or not, include those on the perfect crystal, but not any shared ones behind its element's energy."]}}